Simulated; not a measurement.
{"formula": "CaAgVO4", "space_group": "Pnma", "property": "spin–orbit splittings at the band edges", "method": {"name": "r²SCAN with spin–orbit coupling", "program": "dft", "known_error": "In our tests on 11 semiconductors with no atom heavier than tellurium, r²SCAN's split-off energies were typically 5% under the measured ones (in Carrier and Wei, arXiv:cond-mat/0403409), while its gaps are usually too narrow, and its spin splittings have had only one test against measurement (Sakano et al., arXiv:1205.3005)."}, "notes": ["The bands, and so the gap, were made self-consistent with spin–orbit coupling, with no atom moved.", "The crystal has an inversion, which with time reversal keeps every level twofold, so no band's spins are split.", "Coordinates of k are in the reciprocal axes of the conventional cell.", "The remaining notes are on the crystal's structure and ground state.", "r²SCAN puts Cu's and Ag's filled d levels too high, so such a compound's gap is typically 0.8 to 1.5 eV too narrow, and can close."], "structure": {"cell": {"a": 7.035, "b": 5.896, "c": 9.346}, "sites": [["Ag", "4c", 0.2166, 0.25, 0.062], ["Ca", "4c", 0.4988, 0.25, 0.7651], ["V", "4c", 0.2417, 0.25, 0.3967], ["O", "4c", 0.0316, 0.25, 0.4844], ["O", "4c", 0.4191, 0.25, 0.5207], ["O", "8d", 0.2434, 0.509, 0.79]], "relaxed_in": "r²SCAN", "starting_structure": "a calculated one from the Materials Cloud three-dimensional crystals database, as copied in the data set Massive Atomic Diversity"}, "values": {"r²SCAN_gap_without_the_coupling_eV": 2.51, "r²SCAN_gap_with_the_coupling_eV": 2.49, "valence_top_at": "near k = (0.38, 0, 0)", "conduction_bottom_at": "near k = (0, 0, 0.33)", "valence_spin_splitting_meV": 0, "valence_spin_splitting_coefficient_α_eV_Å": 0, "conduction_spin_splitting_meV": 0, "conduction_spin_splitting_coefficient_α_eV_Å": 0}, "ground_state": {"method": "r²SCAN", "program": "dft", "energy_above_hull_meV_per_atom": 0, "magnetic_order": "none"}, "notes_on_the_results": {"notes": ["Without the coupling, neither edge is a threefold level that lies clear of the other bands, so no split-off energy is given."]}, "run_times": {"this_property": ["r²SCAN+SOC single point with band energies (28 atoms, 24 k-points, with a search for the band edges over many further k-points): 24 s on 16 vCPUs (AMD EPYC)."]}}